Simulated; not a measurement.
{"formula": "YMgGaSn", "space_group": "Pmmm", "property": "optical response and colour of a metal", "method": {"name": "r²SCAN", "program": "dft", "known_error": "In our tests on 21 metals, its reflectance near 633 nm missed the measured one by 4 percentage points in the median, but by 19 to 28 in copper, TiN and AuAl₂, and in an earlier test by 38 in VN."}, "notes": ["The spectrum is that of independent particles, without local fields or spin–orbit coupling. The free electrons' damping isn't calculated, but taken as 0.1 eV. The transitions between bands are smeared by 0.1 eV, and their lifetimes, which would smooth peaks and dips, are left out.", "A reflectance is a flat surface's at normal incidence, and the colour is that of its mirror reflection in daylight. They and ε are means over polarisations. The film is free-standing and has that mean ε, and the sunlight is AM1.5G. The sphere is far smaller than the wavelength, and a value for a range is a mean over photon energy.", "The lowest plasmon is taken as the first energy at which ε₁ rises through zero with an ε₂ under 2, or under 5 if that zero is sharp. The strongest peak of energy loss can lie far higher. Over 8 eV ε₁ often grazes zero, so the plasmon can be many eV wide, and another zero could have counted. Its energy hasn't been tested against measurement."], "values": {"unscreened_plasma_energy_of_free_electrons_eV": 5.9, "least_unscreened_plasma_energy_over_polarisations_eV": 5.75, "polarisation_of_plasmon_and_onset": "none, as they are those of the mean ε", "lowest_plasmon_eV": 13.68, "interband_onset_eV": null, "reflectance_percent": {"450 nm": 62, "550 nm": 64, "633 nm": 65, "650 nm": 65}, "permittivity_at_633_nm": {"ε1": -10, "ε2": 24}, "interband_ε2": {"0.5 eV": 62, "0.75 eV": 38, "1 eV": 21, "1.25 eV": 23, "1.5 eV": 28, "2 eV": 22, "3 eV": 11, "5 eV": 8.4}, "plasmonic_quality_−ε1/ε2_at_633_nm": 0.43, "colour_CIELAB": {"L*": 84, "a*": 0, "b*": 2, "C*": 2}, "sunlight_absorbed_by_an_opaque_piece_percent": 33, "daylight_through_a_10_nm_film_percent": 21, "width_of_hyperbolic_range_eV": 0.0, "absorption_of_a_small_sphere_in_water_um2_per_um3": {"400 to 700 nm": 15, "700 to 1350 nm": 4.9}, "mean_interband_ε2_from_800_to_2500_nm": 31}, "structure": {"cell": {"a": 4.289, "b": 4.511, "c": 4.635}, "sites": [["Y", "1a", 0, 0, 0], ["Mg", "1g", 0, 0.5, 0.5], ["Ga", "1f", 0.5, 0.5, 0], ["Sn", "1d", 0.5, 0, 0.5]], "relaxed_in": "r²SCAN", "starting_structure": "a calculated one from the Alexandria database"}, "ground_state": {"method": "r²SCAN", "program": "dft", "energy_above_hull_meV_per_atom": 94, "magnetic_order": "none"}, "notes_on_the_results": {"notes": ["The free electrons' plasma energy is 5.90 eV (6.1 along a, 5.8 along b and 5.8 along c). With the transitions between bands, the lowest plasmon lies at 13.68 eV, where the mean ε₁ rises through zero and ε₂, with the free electrons' part, is 0.16.", "Up to 8 eV, the mean ε₂ of the transitions between bands has a local peak of 30 at 1.6 eV. It is already over 1 at 0.3 eV, the lowest energy that is looked at, so no onset is given. A clear window, in which it stays under 1 just above the plasmon, is looked for only where the plasmon lies under 5 eV.", "At 633 nm, by axis, ε is −4.8 + 18i along a, −11 + 30i along b and −15 + 23i along c. Depending on the polarisation, it reflects 58% along a, 67% along b and 70% along c, a contrast of 12 points.", "The absorption of a small sphere of it in water has no strong, clear peak between 0.5 and 5 eV, but rises to 64 μm² per μm³ by 5 eV. The sphere's plasmon needs ε₁ near −3.5 and a small ε₂.", "From 1.33 eV to 1.66 eV, ε₁ is negative for one polarisation and positive for another. But to count as hyperbolic it has to be larger in size than ε₂ in both, and no such range is 0.05 eV wide. Within that stretch it comes nearest at 1.52 eV, where ε is −1.8 + 23i along a, 4.3 + 31i along b and −10 + 34i along c."]}, "run_times": {"this_property": ["r²SCAN single point with independent-particle optics (4 atoms, 672 k-points, 336-point k-mesh for the optics, 56 bands, k·p interpolation between the k-points): 38 s on 4 vCPUs (AMD EPYC)."]}}